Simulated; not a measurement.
{"formula": "SnV2(PO4)3", "space_group": "C2", "property": "electronic permittivity and Born charges", "method": {"name": "HSE06 perturbation theory, with the ions held, on the structure from r²SCAN+U (U = 1 eV on V), in its magnetic order", "program": "dft", "known_error": "In our tests of HSE06 on 15 magnetic insulators, beside four in which it gave no value or didn't finish, the electronic permittivity was typically 6% from the measured one, and no crystal's mean error was much over 10%, except in two compounds of Eu, whose values were 20 and 51% too high."}, "notes": ["The indices and the reflectance, at normal incidence, hold well below the gap and above the vibrations, and the polarisability is by Clausius and Mossotti's relation. A single permittivity is a mean over directions, and the single index and the reflectance follow from the mean electronic permittivity. The principal indices are listed lowest first, and the birefringence is their spread.", "Tensors have x along a and y in the plane of a and b, and a Born tensor is that of the atom at its site's listed position, with a row for each direction of the field. An element's sites are numbered in the structure's order.", "The structure's stability wasn't tested in HSE06.", "The values leave out spin–orbit coupling.", "The remaining notes are on the crystal's structure and ground state.", "In our tests on oxides, the gap in r²SCAN with a U missed measured ones by 0.5 eV on average, and was about as often too wide as too narrow.", "r²SCAN+U can choose the wrong magnetic order, or give one to a crystal that really has none.", "With a U, an order of the d orbitals can distort a crystal far more than it really does."], "caution": "Some of these results are doubtful; see the notes after them.", "values": {"electronic_permittivity": 3.57, "refractive_index": 1.89, "principal_refractive_indices": [1.847, 1.905, 1.919], "birefringence": 0.072, "reflectance_below_the_gap": 0.095, "electronic_polarisability_Å3_per_formula_unit": 26.0, "electronic_permittivity_tensor": [[3.41, 0, 0.01], [0, 3.63, 0], [0.01, 0, 3.68]], "born_charges_e": [{"site": "Sn", "mean": 3.07, "tensor": [[2.68, -0.03, 0.03], [-0.02, 2.42, 0.23], [0.03, 0.07, 4.1]]}, {"site": "V1", "mean": 3.91, "tensor": [[3.75, 0.06, -0.02], [-0.44, 3.86, 0.13], [-0.11, 0.25, 4.12]]}, {"site": "V2", "mean": 5.89, "tensor": [[5.28, -0.04, -0.04], [0.33, 6.08, -0.39], [0.05, -0.61, 6.33]]}, {"site": "P1", "mean": 4.74, "tensor": [[4.16, 0, -0.33], [0, 5.4, 0], [0.3, 0, 4.67]]}, {"site": "P2", "mean": 4.69, "tensor": [[4.74, 0, -0.59], [0, 5.05, 0], [-0.68, 0, 4.29]]}, {"site": "P3", "mean": 4.4, "tensor": [[4.53, -0.23, 0.15], [-0.11, 4.51, 0.19], [-0.26, -0.27, 4.17]]}, {"site": "P4", "mean": 4.8, "tensor": [[4.91, 0.11, 0.34], [-0.24, 5.27, -0.29], [0.22, -0.87, 4.2]]}, {"site": "O1", "mean": -2.1, "tensor": [[-2.21, 0.63, -1.27], [0.59, -1.42, 0.7], [-1.21, 0.77, -2.65]]}, {"site": "O2", "mean": -2.08, "tensor": [[-2.47, -0.65, -1.28], [-0.69, -1.67, -0.95], [-0.69, -0.48, -2.11]]}, {"site": "O3", "mean": -2.4, "tensor": [[-1.09, -0.04, 0.01], [-0.08, -3.02, 1.75], [-0.06, 1.84, -3.1]]}, {"site": "O4", "mean": -2.34, "tensor": [[-2.84, 1.33, 0.85], [1.54, -2.18, -0.6], [1.03, -0.6, -2.0]]}, {"site": "O5", "mean": -2.12, "tensor": [[-1.2, 0.15, 0.1], [0.04, -2.83, -1.58], [-0.03, -1.15, -2.33]]}, {"site": "O6", "mean": -2.21, "tensor": [[-2.42, -1.14, -0.29], [-1.47, -2.2, -0.04], [-0.06, -0.04, -2.02]]}, {"site": "O7", "mean": -2.02, "tensor": [[-2.25, -0.68, 1.23], [-0.54, -1.55, 0.47], [1.0, 0.41, -2.24]]}, {"site": "O8", "mean": -2.6, "tensor": [[-1.13, -0.32, 0.1], [-0.36, -4.49, 1.52], [0.12, 1.72, -2.18]]}, {"site": "O9", "mean": -2.13, "tensor": [[-2.18, 0.68, 1.33], [0.65, -1.51, -0.68], [1.39, -0.63, -2.68]]}, {"site": "O10", "mean": -2.22, "tensor": [[-1.05, 0.49, -0.03], [0.34, -3.51, 0.08], [0.04, -0.06, -2.11]]}, {"site": "O11", "mean": -2.15, "tensor": [[-3.14, -0.93, 0.27], [-0.84, -1.31, 0.18], [0, 0.04, -2.02]]}, {"site": "O12", "mean": -2.41, "tensor": [[-3.61, -1.03, -1.01], [-1.47, -1.69, -0.51], [-1.26, -0.58, -1.95]]}]}, "structure": {"cell": {"a": 14.648, "b": 8.392, "c": 9.064, "beta": 122.17}, "sites": [["Sn", "4c", 0.2331, 0, 0.196], ["V", "4c", 0.0956, 0.9971, 0.7904], ["V", "4c", 0.1027, 0.4957, 0.3121], ["P", "2a", 0, 0.7773, 0], ["P", "2b", 0, 0.7096, 0.5], ["P", "4c", 0.14, 0.3589, 0.9962], ["P", "4c", 0.1432, 0.1398, 0.4974], ["O", "4c", 0.0478, 0.4286, 0.8282], ["O", "4c", 0.0579, 0.0498, 0.3364], ["O", "4c", 0.0654, 0.6796, 0.1653], ["O", "4c", 0.0728, 0.6073, 0.4655], ["O", "4c", 0.0766, 0.8078, 0.6631], ["O", "4c", 0.0806, 0.8842, 0.9839], ["O", "4c", 0.129, 0.1373, 0.6517], ["O", "4c", 0.1382, 0.3194, 0.447], ["O", "4c", 0.1383, 0.3851, 0.1593], ["O", "4c", 0.1441, 0.1745, 0.9767], ["O", "4c", 0.2446, 0.4318, 0.0195], ["O", "4c", 0.2467, 0.5791, 0.4559]], "relaxed_in": "r²SCAN+U (U = 1 eV on V)", "starting_structure": "a calculated one from the Materials Project"}, "ground_state": {"method": "r²SCAN+U", "program": "dft", "energy_above_hull_meV_per_atom": 54, "magnetic_order": "ferromagnetic"}, "notes_on_the_results": {"notes": ["Where the gap without exact exchange is narrow or closed, as it is here, HSE06's electronic permittivity can be far off.", "The remaining notes are on the crystal's structure and ground state.", "The crystal's relaxation began in space group R-3c with 36 atoms in the primitive cell, and didn't keep that symmetry."]}, "run_times": {"this_property": ["HSE06 single point (36 atoms, 3×3×3 k-mesh, spin-polarised): 54 min on 16 vCPUs (Intel Xeon).", "HSE06 DFPT permittivity and Born charges with their ground state (36 atoms, 3×3×3 k-mesh, further k-points of its own for the field's response, spin-polarised): 31 min on 32 vCPUs (Intel Xeon).", "Together these used 31 vCPU-hours."]}}